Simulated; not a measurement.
{"formula": "CuSeO3·2H2O", "space_group": "P2_12_12_1", "property": "orbital make-up of the electronic states", "method": {"name": "r²SCAN+U (U = 3 eV on Cu), with Löwdin's projections of the states", "program": "our DFT code", "known_error": "In our tests on eleven compounds of Cr to Ni, VASP's U, which acts on other orbitals than our DFT code's, gave the d states 1 to 9 points more of the valence edge, in one made the lowest empty state another band's, and moved the d states' centre up by up to 0.4 eV and the anion's p down by up to 0.6 in the five where those were compared, while another choice of orbitals often changes a share by 10 to 60% of itself."}, "notes": ["Our DFT code projects the states on free atoms' orbitals, made orthogonal by Löwdin's method, and our own script averages over energy, so counts and shares are approximate.", "A shell's centre is the mean energy of the middle 80% of its filled states, over all its element's atoms, and its marks are the means around their 10% and 90% points. Its count includes its share of the bonds, so a formally empty shell has one too.", "What a shell has below the lowest energy that is counted, as in the 2s bands of N, O and F, is left out, so its count can be short.", "Energies are from the valence-band top, and states are counted down to −12 eV. A shell may have gaps between its marks, so its centre is a mean and needn't be a level. Weight in a distant band can pull a mark far out, and the centre too.", "The U lowers the filled states of the shell that it acts on and raises the empty ones, so these figures depend on its size.", "The shares of the highest filled and the lowest empty state are means over any states that are degenerate with them. Those within 0.3 eV can differ, since a flatter band nearby can outweigh that state.", "The rest of the states lies in shells that aren't named, such as most elements' outer s, or in no orbital, as between the atoms. Most metals' empty p shells aren't projected on, so their neighbours' counts and shares take in part of that weight.", "These states are calculated without spin–orbit coupling, which would split Se 4p.", "The remaining notes are on the crystal's structure and ground state.", "In our tests on ten oxides and oxychlorides of divalent Cu, the gap in r²SCAN with a U missed measured ones by 0.4 eV on average, and was from 1.0 too narrow to 0.4 too wide.", "r²SCAN+U can choose the wrong magnetic order, or give one to a crystal that really has none."], "caution": "The crystal's structure or ground state is in some doubt; see the notes after the results.", "values": {"filled_shells": {"Cu 3d": {"electrons_per_atom": 9.2, "centre_eV": -3.06, "lower_mark_eV": -5.3, "upper_mark_eV": -1.1}, "H 1s": {"electrons_per_atom": 0.4, "centre_eV": -7.05, "lower_mark_eV": -8.2, "upper_mark_eV": -4.0}, "Se 4p": {"electrons_per_atom": 2.1, "centre_eV": -4.61, "lower_mark_eV": -6.5, "upper_mark_eV": -0.9}, "O 2p": {"electrons_per_atom": 5.0, "centre_eV": -3.31, "lower_mark_eV": -7.2, "upper_mark_eV": -0.6}}, "shares_within_0.3_eV_of_the_valence_band_top_percent": {"O 2p": 74, "Cu 3d": 14, "Se 4p": 4, "H 1s": 1, "the rest": 7}, "shares_within_0.3_eV_of_the_conduction_band_bottom_percent": {"Cu 3d": 68, "O 2p": 25, "Se 4p": 1, "the rest": 5}, "shares_of_the_highest_filled_state_percent": {"O 2p": 77, "Cu 3d": 16, "Se 4p": 2, "the rest": 5}, "shares_of_the_lowest_empty_state_percent": {"Cu 3d": 69, "O 2p": 23, "Se 4p": 2, "the rest": 6}}, "structure": {"cell": {"a": 6.616, "b": 7.382, "c": 9.129}, "sites": [["Cu", "4a", 0.2244, 0.0379, 0.4008], ["H", "4a", -0.0097, 0.9484, 0.1565], ["H", "4a", 0.0673, 0.6469, 0.3203], ["H", "4a", 0.119, 0.3159, 0.5554], ["H", "4a", 0.1926, 0.6243, 0.9582], ["Se", "4a", 0.0191, 0.7917, 0.64], ["O", "4a", -0.002, 0.9792, 0.5305], ["O", "4a", 0.0191, 0.8923, 0.8098], ["O", "4a", 0.0481, 0.0632, 0.1877], ["O", "4a", 0.186, 0.2957, 0.4589], ["O", "4a", 0.2256, 0.2187, 0.8603]], "relaxed_in": "r²SCAN+U (U = 3 eV on Cu)", "starting_structure": "a measured one from the Crystallography Open Database"}, "ground_state": {"method": "r²SCAN+U", "program": "our DFT code", "energy_above_hull_meV_per_atom": 0, "magnetic_order": "antiferromagnetic"}, "notes_on_the_results": {"notes": ["The remaining notes are on the crystal's structure and ground state.", "The electrons with a U may settle in several states, and this is the lowest that a search found in this cell."]}, "run_times": {"this_property": ["Our DFT code, r²SCAN+U single point with density of states (44 atoms, 48 k-points, 432-point k-mesh for the density of states, spin-polarised): 5.6 min on 16 vCPUs (AMD EPYC)."]}}